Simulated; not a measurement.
{"formula": "YWN3", "space_group": "Ama2", "property": "infrared spectrum", "method": {"name": "r²SCAN, from the harmonic vibrations at Γ and the Born charges", "program": "dft", "known_error": "In our tests of r²SCAN on 200 measured infrared and Raman lines of 41 crystals, half of the frequencies were within 1.6% and nine in ten within 7%, soft ones worst, but no intensity was compared with a measurement."}, "notes": ["By symmetry, the optical modes are 5A2, seen in Raman spectra alone; and 9A1 + 4B1 + 9B2, seen in both Raman and infrared spectra.", "Only a few kinds of bond are examined in naming a mode's motion, so it may also stretch others.", "The lines are at their harmonic, transverse frequencies. Stability away from Γ wasn't calculated. Intensities are areas, averaged over directions and for a mole of the formula as it's written. A relative one has the largest as 100, and is null where symmetry forbids the line. Brackets give the direction of the field that is absorbed. Only the main shares of the kinetic energy are given.", "The values leave out spin–orbit coupling.", "The remaining notes are on the crystal's structure and ground state.", "The gap in r²SCAN is typically 20 to 30% too narrow, by our tests."], "caution": "Some of these results are doubtful; see the notes after them.", "structure": {"cell": {"a": 3.746, "b": 14.556, "c": 5.427}, "sites": [["Y", "4b", 0.25, 0.1704, 0], ["W", "4b", 0.25, 0.4117, 0.0486], ["N", "4b", 0.25, 0.0553, 0.6384], ["N", "4b", 0.25, 0.3033, 0.2284], ["N", "4b", 0.25, 0.3827, 0.7273]], "relaxed_in": "r²SCAN", "starting_structure": "a calculated one from the Materials Project"}, "values": {"infrared_active_lines": 22, "strongest_line_cm-1": 595, "its_intensity_km_per_mol": 2122, "total_intensity_km_per_mol": 9052, "highest_polar_longitudinal_frequency_cm-1": 1000, "lines": [{"frequency_cm-1": 71, "symmetry": "B2 (∥ b)", "relative_intensity": 1, "raman_active": true, "kinetic_energy": "W 51%, Y 34%"}, {"frequency_cm-1": 107, "symmetry": "A1 (∥ c)", "relative_intensity": 2, "raman_active": true, "kinetic_energy": "Y 82%, N 17%"}, {"frequency_cm-1": 109, "symmetry": "A2", "relative_intensity": null, "raman_active": true, "kinetic_energy": "W 53%, Y 42%"}, {"frequency_cm-1": 144, "symmetry": "B1 (∥ a)", "relative_intensity": 0, "raman_active": true, "kinetic_energy": "Y 65%, W 33%"}, {"frequency_cm-1": 154, "symmetry": "B2 (∥ b)", "relative_intensity": 4, "raman_active": true, "kinetic_energy": "Y 48%, W 40%"}, {"frequency_cm-1": 157, "symmetry": "A2", "relative_intensity": null, "raman_active": true, "kinetic_energy": "Y 56%, W 44%"}, {"frequency_cm-1": 168, "symmetry": "A1 (∥ c)", "relative_intensity": 12, "raman_active": true, "kinetic_energy": "Y 56%, W 31%"}, {"frequency_cm-1": 179, "symmetry": "A1 (∥ c)", "relative_intensity": 0, "raman_active": true, "kinetic_energy": "W 71%, Y 17%"}, {"frequency_cm-1": 192, "symmetry": "B2 (∥ b)", "relative_intensity": 9, "raman_active": true, "kinetic_energy": "Y 80%"}, {"frequency_cm-1": 274, "symmetry": "B2 (∥ b)", "relative_intensity": 0, "raman_active": true, "kinetic_energy": "N 91%"}, {"frequency_cm-1": 306, "symmetry": "A1 (∥ c)", "relative_intensity": 0, "raman_active": true, "kinetic_energy": "N 72%"}, {"frequency_cm-1": 317, "symmetry": "B2 (∥ b)", "relative_intensity": 3, "raman_active": true, "kinetic_energy": "N 87%"}, {"frequency_cm-1": 345, "symmetry": "B1 (∥ a)", "relative_intensity": 84, "raman_active": true, "kinetic_energy": "N 89%"}, {"frequency_cm-1": 381, "symmetry": "A2", "relative_intensity": null, "raman_active": true, "kinetic_energy": "N 98%"}, {"frequency_cm-1": 397, "symmetry": "A2", "relative_intensity": null, "raman_active": true, "kinetic_energy": "N 97%"}, {"frequency_cm-1": 400, "symmetry": "B1 (∥ a)", "relative_intensity": 0, "raman_active": true, "kinetic_energy": "N 99%"}, {"frequency_cm-1": 418, "symmetry": "A1 (∥ c)", "relative_intensity": 2, "raman_active": true, "kinetic_energy": "N 93%"}, {"frequency_cm-1": 489, "symmetry": "A1 (∥ c)", "relative_intensity": 18, "raman_active": true, "kinetic_energy": "N 93%"}, {"frequency_cm-1": 494, "symmetry": "B2 (∥ b)", "relative_intensity": 54, "raman_active": true, "kinetic_energy": "N 87%", "motion": "stretches W–N"}, {"frequency_cm-1": 544, "symmetry": "B2 (∥ b)", "relative_intensity": 7, "raman_active": true, "kinetic_energy": "N 91%"}, {"frequency_cm-1": 555, "symmetry": "A1 (∥ c)", "relative_intensity": 9, "raman_active": true, "kinetic_energy": "N 99%", "motion": "stretches W–N"}, {"frequency_cm-1": 595, "symmetry": "B1 (∥ a)", "relative_intensity": 100, "raman_active": true, "kinetic_energy": "N 97%", "motion": "stretches W–N"}, {"frequency_cm-1": 748, "symmetry": "A1 (∥ c)", "relative_intensity": 62, "raman_active": true, "kinetic_energy": "N 92%", "motion": "stretches W–N"}, {"frequency_cm-1": 781, "symmetry": "B2 (∥ b)", "relative_intensity": 19, "raman_active": true, "kinetic_energy": "N 95%", "motion": "stretches W–N"}, {"frequency_cm-1": 814, "symmetry": "A2", "relative_intensity": null, "raman_active": true, "kinetic_energy": "N 99%", "motion": "stretches W–N"}, {"frequency_cm-1": 917, "symmetry": "B2 (∥ b)", "relative_intensity": 17, "raman_active": true, "kinetic_energy": "N 97%", "motion": "stretches W–N"}, {"frequency_cm-1": 954, "symmetry": "A1 (∥ c)", "relative_intensity": 22, "raman_active": true, "kinetic_energy": "N 96%", "motion": "stretches W–N"}]}, "ground_state": {"method": "r²SCAN", "program": "dft", "energy_above_hull_meV_per_atom": 35, "magnetic_order": "none"}, "notes_on_the_results": {"notes": ["The second strongest line, at 345 cm⁻¹, is 84% as strong as the strongest, so a small error could make them change places.", "The Born charges, as means over directions and each element's atoms, are 4.24 for Y, 5.17 for W and −3.14 for N. A line's dipole needn't follow from the mean Born charges, since their principal values run from 3.76 to 6.95 for W and from −6.17 to −0.91 for N.", "The remaining notes are on the crystal's structure and ground state.", "The crystal lies 35 meV per atom above another structure of this formula, one from our own calculations in space group Pnma."]}, "run_times": {"this_property": ["r²SCAN DFPT Γ-point phonons, permittivity and Born charges with their ground state (10 atoms, 96 k-points, further k-points of its own for the field's response): 54 s on 16 vCPUs (Intel Xeon)."]}}